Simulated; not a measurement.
{"material": "amorphous SiO₂/largely crystalline HfO₂ with an oxide layer of La, at 10.9×10¹⁴ cations/cm²", "family": "thinner and thicker dipole layers between amorphous silica and largely crystalline hafnia", "design": {"dopant": "La", "codopant": null, "share": 50, "cations": 12}, "added_cations_1e14_per_cm2": {"La": 10.88}, "method": "Learned potentials made this structure. NEP89 quenched the two films, and PET-MAD relaxed them, and then, with every mass set to 25 u, melted the middle of the stack at 5000 K, held it at 3200 K for 4.5 ps, cooled it to 1400 K in 9 ps and then to 100 K, and relaxed it. r²SCAN at 500 eV (PAW, Γ point, dipole correction) then relaxed it for up to 12 steps, towards 0.12 eV/Å. Atoms tagged 0 stayed where the potentials put them, and those tagged 2 moved as one body. The undoped stacks' and crystalline oxides' values were calculated beforehand in the DFT code, with the same PAW files. A threshold shift is the vacuum step of a blank, which is the same stack with a layer of HfO₂, less this stack's. The blank's layer has as many cations as this one. What HSE06 adds to the blank is taken from a blank with eight. No cell was tested for whether bonds still join the silica to the hafnia.", "check_against_measurements": "At this dose the method failed its check. With La, Al and Y, mean shifts from the blank were 0.37 V off, where predicting no shift gives 0.29, though the three came out in the measured order. From the stack with no layer, which wasn't the check's zero, they were 0.20 V off. The measured values were interpolated or scaled from other doses, and the other elements and quantities are unchecked at this one. Measured with La alone, in other stacks: −55 mV for each 10¹⁴/cm² (Suarez-Segovia et al., IEEE Electron Device Letters), and −0.35 V from a cap of unknown dose (Sato et al., VLSI Symposium 2008).", "limits": "There is no silicon channel, gate metal or fixed charge, and the layer was put at the interface by hand. The potentials have no explicit long-range electrostatics. PET-MAD's energies favour large dipoles more than r²SCAN's do, so it probably exaggerates differences between layers. The slab's free faces can set its gap. The melt's height is fixed by an assumed volume for each oxide, which the added thickness mostly repeats.", "note": "This is one small glass. Its step scatters from glass to glass by 0.6 to 1.2 V, depending on the layer, so only the mean of many is a prediction. A state's shares are as the DFT code divides it among the atoms, and another division would give other shares.", "zero_of_the_shifts": "The blank only adds HfO₂ to HfO₂, which should shift nothing, yet its vacuum step lies 0.41 ± 0.05 V from that of the stack with no layer, for an unknown cause. So the zero of these shifts is unsure by about that much, and those from the blank were mostly more negative than the measured ones.", "threshold_shift_of_all_cells_V": {"mean": -0.911, "standard_error": 0.063, "cells": 128, "mean_from_the_stack_with_no_layer": -0.501}, "r2SCAN": {"vacuum_step_hafnia_less_silica_eV": -0.817, "slab_gap_eV": 4.313, "highest_filled_state_shares": {"O": 0.94, "Si": 0.0, "Hf": 0.04, "La": 0.02}, "lowest_empty_state_shares": {"O": 0.4, "Si": 0.0, "Hf": 0.59, "La": 0.01}, "threshold_shift_V": 0.724, "largest_force_left_eV_per_angstrom": 0.093, "dopants": {"La": {"effective_coordination_number": 5.62, "oxygen_bond_angstrom": 2.452, "share_of_its_oxygens_on_Si": 0.49, "share_of_its_oxygens_on_Hf": 0.53}}, "Si_O_Si_bridges": 39, "oxygens_on_one_Si": 18, "O_O_bonds": 0}, "HSE06_on_that_structure": {"vacuum_step_hafnia_less_silica_eV": -0.891, "slab_gap_eV": 5.329}, "structure_from_the_learned_potentials": {"cell_angstrom": [10.5, 10.5, 31.0], "elements": "O O O O Si O O Si O O O Si O O Si O O Si O O O O O O O O O O Si O Si O Si O O Si O Si O O O O Si O Si O O Si O O Si Si Si O O Si O O O O O Si Si O Si Si O Si Si Si O O O O O O O O O O O Hf Hf O Hf Hf O O O O O O O O O O O O O Hf O Hf O Hf O O O Hf O O O O Hf O O O O O Hf O Hf O Hf Hf Hf Hf Hf Hf Hf Hf O O O Hf Hf O O Hf O O O Hf O Hf O O La La O O La O La O La La O O La O O O La O O O La La O O La O La O", "tags": "101111010100111100110011010010011000100010010101010101110000000101001001112111112221212111222121222222121211122211112212112111112122122222221112111111111111111111111111111111", "positions_angstrom": [[0.978, 1.823, 10.164], [8.316, 8.392, 5.574], [1.985, 0.28, 12.999], [8.552, 7.237, 14.664], [5.637, 10.493, 14.243], [0.542, 3.938, 12.022], [6.318, 6.711, 5.396], [6.799, 3.467, 15.853], [1.421, 1.264, 5.649], [0.303, 8.591, 13.904], [6.534, 1.057, 6.074], [5.37, 5.598, 6.087], [6.144, 9.384, 10.51], [4.256, 5.402, 9.938], [7.481, 9.029, 11.338], [5.408, 2.919, 16.561], [9.181, 1.003, 5.716], [1.27, 0.757, 8.946], [9.934, 3.504, 14.381], [9.521, 1.771, 11.936], [0.269, 9.429, 5.85], [5.67, 9.144, 5.882], [8.148, 9.993, 12.405], [3.145, 7.58, 8.987], [2.613, 5.385, 7.69], [6.57, 5.123, 11.213], [7.86, 4.992, 8.252], [8.038, 2.604, 7.432], [4.855, 5.245, 11.494], [3.978, 0.631, 5.85], [2.709, 4.539, 6.306], [8.974, 6.12, 10.222], [2.62, 8.744, 10.003], [3.137, 3.019, 6.603], [5.168, 0.045, 8.148], [8.206, 8.943, 8.474], [1.306, 9.742, 9.569], [0.126, 0.5, 6.233], [1.202, 4.577, 5.714], [2.591, 0.856, 8.02], [6.981, 3.196, 14.277], [9.595, 8.329, 7.896], [6.825, 8.054, 6.157], [4.606, 6.43, 12.544], [2.78, 1.459, 6.518], [3.733, 9.909, 10.252], [8.992, 4.563, 5.912], [7.935, 5.992, 11.465], [10.44, 6.802, 5.922], [8.731, 5.159, 12.617], [10.389, 5.257, 6.395], [10.14, 7.337, 14.692], [3.793, 6.082, 8.531], [8.543, 8.951, 10.062], [9.459, 3.574, 9.945], [10.152, 4.618, 13.283], [3.939, 5.173, 5.418], [8.042, 10.459, 7.909], [7.034, 8.044, 7.786], [0.086, 0.824, 7.845], [4.993, 6.322, 7.488], [9.786, 8.22, 6.28], [7.77, 4.099, 6.902], [5.624, 1.456, 10.265], [9.235, 4.966, 9.121], [5.183, 0.012, 9.782], [6.305, 4.276, 6.244], [5.329, 0.082, 6.525], [10.39, 2.773, 11.031], [7.97, 1.132, 6.797], [10.423, 5.112, 8.029], [2.02, 8.211, 11.393], [3.799, 9.657, 17.815], [9.622, 3.371, 21.978], [5.61, 6.89, 25.55], [9.521, 8.8, 19.768], [7.383, 1.898, 20.359], [2.291, 1.367, 21.005], [6.953, 7.395, 20.633], [6.738, 5.028, 16.359], [8.372, 1.638, 23.788], [1.652, 8.635, 25.177], [4.239, 10.386, 24.077], [1.351, 3.701, 20.761], [9.486, 3.388, 24.077], [10.46, 5.18, 21.346], [5.651, 5.133, 23.594], [4.638, 3.19, 21.79], [9.912, 10.416, 21.872], [0.375, 3.738, 17.547], [8.052, 6.884, 25.603], [2.8, 10.386, 25.601], [3.124, 5.136, 23.789], [6.424, 4.174, 19.123], [0.359, 6.888, 25.549], [4.438, 10.393, 21.888], [5.61, 3.386, 25.552], [0.402, 8.634, 23.592], [2.8, 3.386, 25.604], [1.652, 5.136, 25.176], [8.051, 10.385, 25.601], [6.904, 8.635, 25.178], [5.338, 6.584, 18.508], [1.653, 1.634, 25.177], [1.405, 6.632, 21.096], [0.401, 5.136, 23.59], [2.022, 0.789, 18.408], [0.192, 8.472, 21.353], [4.473, 6.953, 21.934], [3.123, 1.637, 23.788], [8.374, 8.635, 23.788], [8.372, 5.137, 23.786], [3.136, 7.004, 20.182], [7.318, 9.922, 18.626], [0.403, 0.839, 16.175], [6.073, 8.178, 16.494], [8.051, 3.387, 25.604], [5.65, 1.628, 23.595], [1.55, 2.264, 17.092], [0.4, 1.627, 23.593], [4.974, 4.622, 17.79], [7.026, 10.201, 21.578], [6.903, 1.634, 25.179], [5.697, 8.637, 21.517], [4.25, 7.725, 17.17], [3.218, 3.147, 20.207], [0.404, 1.834, 21.424], [8.448, 0.065, 20.165], [4.238, 3.387, 24.081], [3.235, 10.394, 19.83], [2.8, 6.885, 25.602], [5.651, 8.634, 23.594], [9.556, 6.914, 22.019], [9.489, 10.387, 24.075], [6.903, 5.136, 25.179], [3.123, 8.636, 23.787], [0.36, 3.388, 25.546], [4.238, 6.888, 24.078], [5.61, 10.387, 25.55], [0.359, 10.386, 25.549], [4.294, 0.332, 15.152], [5.778, 1.449, 21.439], [4.414, 8.654, 19.984], [9.489, 6.886, 24.075], [5.491, 8.957, 13.72], [9.239, 5.306, 19.82], [9.033, 1.49, 14.793], [6.125, 5.24, 21.139], [2.824, 8.108, 15.681], [7.462, 7.469, 11.928], [7.58, 7.569, 18.404], [4.633, 1.463, 19.702], [8.697, 3.365, 18.766], [9.908, 1.459, 19.723], [5.685, 0.561, 17.258], [1.697, 5.456, 16.44], [1.873, 9.012, 20.386], [2.344, 3.122, 15.489], [3.109, 8.641, 13.441], [6.929, 0.3, 15.182], [0.136, 7.314, 16.261], [3.208, 3.443, 18.179], [6.383, 6.864, 14.497], [7.971, 2.577, 16.616], [0.36, 5.928, 14.018], [4.024, 5.776, 16.348], [6.696, 2.538, 11.89], [1.349, 9.306, 17.099], [2.473, 7.107, 18.271], [3.863, 5.093, 20.048], [0.122, 9.903, 11.95], [4.568, 3.759, 12.091], [3.282, 2.084, 13.647], [5.402, 1.039, 13.018]]}, "structure_after_r2SCAN": {"cell_angstrom": [10.5, 10.5, 31.0], "elements": "O O O O Si O O Si O O O Si O O Si O O Si O O O O O O O O O O Si O Si O Si O O Si O Si O O O O Si O Si O O Si O O Si Si Si O O Si O O O O O Si Si O Si Si O Si Si Si O O O O O O O O O O O Hf Hf O Hf Hf O O O O O O O O O O O O O Hf O Hf O Hf O O O Hf O O O O Hf O O O O O Hf O Hf O Hf Hf Hf Hf Hf Hf Hf Hf O O O Hf Hf O O Hf O O O Hf O Hf O O La La O O La O La O La La O O La O O O La O O O La La O O La O La O", "tags": "101111010100111100110011010010011000100010010101010101110000000101001001112111112221212111222121222222121211122211112212112111112122122222221112111111111111111111111111111111", "positions_angstrom": [[1.004, 1.862, 10.116], [8.316, 8.392, 5.574], [1.956, 0.164, 12.782], [8.42, 7.135, 14.61], [5.685, 10.342, 13.874], [0.486, 3.926, 11.931], [6.318, 6.711, 5.396], [6.796, 3.184, 15.405], [1.421, 1.264, 5.649], [0.176, 8.553, 13.937], [6.534, 1.057, 6.074], [5.37, 5.598, 6.087], [6.185, 9.529, 10.473], [4.216, 5.348, 9.895], [7.446, 9.025, 11.344], [5.314, 2.675, 15.909], [9.181, 1.003, 5.716], [1.27, 0.757, 8.946], [9.897, 3.407, 14.282], [9.498, 1.703, 11.809], [0.269, 9.429, 5.85], [5.67, 9.144, 5.882], [8.188, 9.953, 12.398], [3.149, 7.575, 8.932], [2.613, 5.385, 7.69], [6.549, 5.134, 11.083], [7.86, 4.992, 8.252], [8.038, 2.604, 7.432], [4.85, 5.196, 11.411], [3.978, 0.631, 5.85], [2.709, 4.539, 6.306], [9.01, 6.128, 10.208], [2.589, 8.701, 9.959], [3.137, 3.019, 6.603], [5.168, 0.045, 8.148], [8.206, 8.943, 8.474], [1.306, 9.73, 9.526], [0.126, 0.5, 6.233], [1.202, 4.577, 5.714], [2.591, 0.856, 8.02], [7.12, 2.957, 13.853], [9.595, 8.329, 7.896], [6.825, 8.054, 6.157], [4.553, 6.379, 12.44], [2.78, 1.459, 6.518], [3.723, 9.824, 10.266], [8.992, 4.563, 5.912], [7.915, 5.975, 11.401], [10.44, 6.802, 5.922], [8.645, 5.086, 12.541], [10.389, 5.257, 6.395], [10.004, 7.241, 14.622], [3.793, 6.082, 8.531], [8.522, 8.93, 10.059], [9.396, 3.54, 9.901], [10.067, 4.535, 13.205], [3.939, 5.173, 5.418], [8.042, 10.459, 7.909], [7.034, 8.044, 7.786], [0.086, 0.824, 7.845], [4.993, 6.322, 7.488], [9.786, 8.22, 6.28], [7.77, 4.099, 6.902], [5.357, 1.561, 10.131], [9.235, 4.966, 9.121], [5.106, 0.045, 9.768], [6.305, 4.276, 6.244], [5.329, 0.082, 6.525], [10.368, 2.745, 10.965], [7.97, 1.132, 6.797], [10.423, 5.112, 8.029], [1.95, 8.097, 11.299], [3.62, 9.495, 17.396], [9.498, 3.068, 21.461], [5.498, 6.578, 25.04], [9.444, 8.498, 19.275], [7.313, 1.598, 19.919], [2.216, 1.1, 20.601], [6.897, 7.132, 20.184], [6.756, 4.733, 15.942], [8.261, 1.327, 23.278], [1.541, 8.324, 24.666], [4.127, 10.075, 23.567], [1.212, 3.409, 20.23], [9.375, 3.077, 23.567], [10.298, 4.879, 20.848], [5.539, 4.822, 23.084], [4.524, 2.874, 21.301], [9.804, 10.11, 21.389], [0.339, 3.57, 17.196], [7.94, 6.573, 25.092], [2.688, 10.075, 25.091], [3.012, 4.825, 23.279], [6.258, 3.702, 18.633], [0.248, 6.577, 25.038], [4.322, 10.066, 21.354], [5.498, 3.074, 25.042], [0.29, 8.323, 23.081], [2.689, 3.074, 25.094], [1.54, 4.824, 24.666], [7.94, 10.074, 25.09], [6.793, 8.324, 24.668], [5.419, 6.181, 18.116], [1.541, 1.323, 24.666], [1.238, 6.332, 20.682], [0.289, 4.825, 23.08], [1.962, 0.707, 18.058], [0.078, 8.169, 20.881], [4.369, 6.701, 21.451], [3.012, 1.326, 23.278], [8.263, 8.324, 23.277], [8.26, 4.826, 23.276], [2.98, 6.693, 19.853], [7.285, 9.662, 18.161], [0.356, 0.692, 15.797], [5.939, 8.054, 16.215], [7.939, 3.076, 25.094], [5.539, 1.317, 23.084], [1.5, 2.128, 16.674], [0.288, 1.316, 23.082], [4.958, 4.332, 17.242], [6.909, 9.907, 21.102], [6.791, 1.323, 24.668], [5.602, 8.343, 20.993], [4.202, 7.51, 17.031], [3.113, 2.864, 19.709], [0.325, 1.548, 20.925], [8.36, -0.215, 19.72], [4.126, 3.076, 23.57], [3.134, 10.124, 19.394], [2.689, 6.574, 25.092], [5.54, 8.323, 23.084], [9.416, 6.617, 21.523], [9.377, 10.076, 23.565], [6.792, 4.825, 24.668], [3.012, 8.325, 23.277], [0.248, 3.077, 25.036], [4.127, 6.577, 23.567], [5.499, 10.076, 25.04], [0.248, 10.075, 25.038], [4.266, 0.058, 14.715], [5.678, 1.158, 20.943], [4.348, 8.294, 19.373], [9.377, 6.576, 23.565], [5.587, 8.834, 13.292], [9.019, 5.067, 19.352], [9.006, 1.24, 14.402], [6.011, 4.96, 20.552], [2.767, 7.872, 15.443], [7.434, 7.443, 11.853], [7.678, 7.28, 17.969], [4.558, 1.161, 19.218], [8.628, 3.06, 18.335], [9.829, 1.141, 19.239], [5.614, 0.314, 16.888], [1.684, 5.328, 16.098], [1.793, 8.71, 19.955], [2.308, 3.022, 15.091], [3.177, 8.555, 13.306], [6.901, 0.106, 14.9], [-0.011, 7.142, 16.185], [3.194, 3.243, 17.691], [6.242, 6.692, 14.328], [7.863, 2.27, 16.26], [0.25, 5.889, 13.877], [4.087, 5.667, 15.917], [6.755, 2.518, 11.572], [1.238, 9.184, 16.684], [2.44, 6.729, 17.928], [3.697, 4.814, 19.703], [0.126, 9.745, 11.868], [4.612, 3.719, 12.007], [3.353, 1.976, 13.357], [5.51, 0.954, 12.719]]}, "run_times": ["melt and quench of 2 cells with the learned potential PET-MAD, 64 runs (174 atoms): 2,395 to 6,739 s each on 4 vCPUs (AMD EPYC, Intel Xeon).", "r²SCAN relaxation, 128 runs (174 atoms): 139 to 1,175 s each on 16 vCPUs (AMD EPYC, Intel Xeon).", "HSE06 single point, 4 runs (174 atoms): 492 to 1,382 s each on 16 vCPUs (AMD EPYC, Intel Xeon)."]}